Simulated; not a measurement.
{"formula": "SrMgPH", "space_group": "R-3m", "property": "relaxed structure and formation energy", "method": {"name": "r²SCAN", "program": "dft", "known_error": "On compounds other than oxides and halides in our tests, it missed measured formation enthalpies by 0.06 eV per atom and volumes by 1.6% on average. Its competing phases and elements may have used any of our builds. Put on one zero, their energies agreed within 0.13 meV per atom in nine of ten, but about one magnetic run in fifty ended in another state."}, "notes": ["A learned potential took the relaxation's first steps, and DFT finished it. No distortion of lower symmetry was looked for, except any that an order of spins or orbitals brings, so the crystal may be unstable against one.", "The hull is built from a list of measured and predicted phases of these elements, in the same method. Most of those were relaxed by a learned potential and then loosely by DFT, which in a few left the potential's cell as it was.", "The formation energy leaves out zero-point energy, which matters with so much hydrogen.", "The formation energy is relative to fcc Sr (ferromagnetic in r²SCAN, unlike the real metal; the moments lower that metal by about 8 meV per Sr atom), hcp Mg, black P (measured enthalpies usually start from red P or else from white P, which lies higher) and H₂ molecules.", "Our list of phases has no other structure of this formula, so none was compared.", "The gap in r²SCAN is typically 20 to 30% too narrow, by our tests."], "structure": {"cell": {"a": 4.267, "c": 31.846}, "sites": [["Sr", "6c", 0, 0, 0.1138], ["Mg", "6c", 0, 0, 0.3039], ["P", "6c", 0, 0, 0.3868], ["H", "6c", 0, 0, 0.1929]], "relaxed_in": "r²SCAN", "before_relaxation": {"source": "a calculated one, made by putting other elements into a structure from the Materials Project or the Crystallography Open Database and relaxing it with the learned potential PET-OMat", "space_group": "R-3m", "cell": {"a": 4.284, "c": 31.867}, "sites": [["Sr", "6c", 0, 0, 0.1138], ["Mg", "6c", 0, 0, 0.3038], ["P", "6c", 0, 0, 0.3871], ["H", "6c", 0, 0, 0.1933]]}}, "values": {"formation_energy_eV_per_atom": -0.953, "energy_above_hull_meV_per_atom": 16, "cohesive_energy_eV_per_atom": 3.26, "band_gap_eV": 1.84, "gap_is_direct": false, "least_direct_gap_eV": 2.42, "density_g_per_cm3": 2.86, "volume_Å3_per_atom": 20.92, "magnetic_order": "none", "dimensions_of_bonding": 3, "is_polar": false, "nearest_neighbours_Å": {"Sr–H": 2.52, "Mg–P": 2.58}, "neighbours": {"Sr": "4 H (1 at 2.52 and 3 at 2.61 Å) and 3 P at 3.13 Å", "Mg": "4 P (3 at 2.58 and 1 at 2.64 Å) [MgP₄ tetrahedron]", "P": "4 Mg (3 at 2.58 and 1 at 2.64 Å) and 3 Sr at 3.13 Å", "H": "4 Sr (1 at 2.52 and 3 at 2.61 Å)"}, "shortest_distances_of_other_pairs_Å": {"Mg–Mg": 3.1, "Sr–Mg": 3.65}, "lowest_mixture_of_other_formulas": [{"formula": "SrMg2P2", "space_group": "P-3m1", "share_of_atoms": 0.625, "formation_energy_eV_per_atom": -1.155, "structure_is_by_analogy": true}, {"formula": "SrH2", "space_group": "Pnma", "share_of_atoms": 0.375, "formation_energy_eV_per_atom": -0.661, "structure_is_from": "the Materials Project"}], "energy_above_that_mixture_meV_per_atom": 16}, "notes_on_the_results": {"notes": ["Through its 3 P and 4 H, Sr shares edges with 9 Sr and 3 Mg, and corners with 6 Mg. Through its 4 P, Mg shares edges with 3 Sr and 3 Mg, and corners with 6 Sr and 6 Mg (Mg–P–Mg 112°).", "No moments survive from a start with parallel spins.", "The band gap is indirect, from Γ to the zone-boundary point k = (0.5, 0, 0.5). The least direct gap lies at the zone-boundary point k = (0.5, 0, 0.5). Here k is in the reciprocal axes of the conventional cell."]}, "run_times": {"relaxation_and_ground_state": ["r²SCAN single point, 2 runs (8 atoms): 6 s (64 k-points, spin-polarised) and 8 s (338 k-points) on 4 vCPUs (AMD EPYC).", "r²SCAN relaxation (8 atoms, 64 k-points, 6 steps): 10 s on 4 vCPUs (Intel Xeon).", "r²SCAN single point with band energies, 2 runs (8 atoms, 64 k-points): 10 s (bands at 49 k-points) and 13 s (bands at 21 k-points) on 4 vCPUs (Intel Xeon).", "Together these used 3.1 vCPU-minutes."]}}